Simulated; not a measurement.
{"formula": "V(CO3)2", "space_group": "P2_1/c", "property": "electric field gradients and quadrupole couplings", "method": {"name": "r²SCAN+U (U = 1 eV on V)", "program": "dft", "known_error": "In our tests on 74 crystals, none a known magnet or with a U, 83 quadrupole couplings lay typically 10% from the measured ones, but small ones can be far off, and in four salts with nearly degenerate d orbitals Fe's Mössbauer splittings were mostly 1.6 to 3 times too large."}, "notes": ["The gradients are for atoms at rest. Vzz is the tensor's principal value of largest size. A coupling is the size of eQVzz/h, for the isotope's tabulated quadrupole moment Q (Stone, IAEA, INDC(NDS)-0833, 2021). A site's number counts its element's sites in the structure's order.", "The gradients are those of the magnetic state, whose order, uneven filling of the orbitals or slight distortion can give a site a gradient or an asymmetry that the structure's symmetry forbids. Where it makes a site's atoms differ, the largest is given. An NQR line leaves out the hyperfine field of that order, which would split it.", "The remaining notes are on the crystal's structure and ground state.", "r²SCAN+U can choose the wrong magnetic order, or give one to a crystal that really has none.", "A U can give moments to a compound with one d electron that really has none, as it does the metal SrVO₃, and VO₂, whose ions really pair."], "caution": "Some of these results are doubtful; see the notes after them.", "values": {"sites": {"V": {"Vzz_1e21_V_per_m2": 6.69, "asymmetry": 0.32, "Vzz_axis": "at 23° to its shortest bond (to O)", "isotope": "51V", "quadrupole_coupling_size_MHz": 8.41, "highest_NQR_line_MHz": 1.78}, "C": {"Vzz_1e21_V_per_m2": 2.62, "asymmetry": 0.34}, "O1": {"Vzz_1e21_V_per_m2": 11.9, "asymmetry": 0.83, "isotope": "17O", "quadrupole_coupling_size_MHz": 7.37, "highest_NQR_line_MHz": 2.01}, "O2": {"Vzz_1e21_V_per_m2": 12.3, "asymmetry": 0.74, "isotope": "17O", "quadrupole_coupling_size_MHz": 7.59, "highest_NQR_line_MHz": 2.1}, "O3": {"Vzz_1e21_V_per_m2": 12.3, "asymmetry": 0.57, "isotope": "17O", "quadrupole_coupling_size_MHz": 7.63, "highest_NQR_line_MHz": 2.17}}}, "structure": {"cell": {"a": 4.556, "b": 5.454, "c": 9.163, "beta": 120.24}, "sites": [["V", "2a", 0, 0, 0], ["C", "4e", 0.331, 0.2306, 0.8251], ["O", "4e", 0.0717, 0.1941, 0.8376], ["O", "4e", 0.3093, 0.2043, 0.1863], ["O", "4e", 0.3654, 0.7021, 0.5449]], "relaxed_in": "r²SCAN+U (U = 1 eV on V)", "starting_structure": "a calculated one from the Alexandria database"}, "ground_state": {"method": "r²SCAN+U", "program": "dft", "energy_above_hull_meV_per_atom": 53, "magnetic_order": "ferromagnetic"}, "notes_on_the_results": {"notes": ["By Löwdin's projections, V's d orbitals hold 3.05 electrons, and dxy + dx²−y² − (dxz + dyz)/2 − dz² is +0.56, with z along the axis of Vzz. These counts move charge from anions to cations, so they compare only between sites with like neighbours, and to about 0.03 electron. A positive imbalance makes Vzz more positive, but uneven p orbitals, which aren't counted, often outweigh it.", "Where the asymmetry is near 1, Vzz's sign and axis say little.", "The remaining notes are on the crystal's structure and ground state.", "The electrons with a U may settle in several states, and this is the lowest that a search found in this cell."]}, "run_times": {"this_property": ["r²SCAN+U single point with electric field gradients (18 atoms, 192 k-points, spin-polarised): 21 s on 16 vCPUs (AMD EPYC).", "r²SCAN+U single point (18 atoms, 192 k-points, spin-polarised): 29 s on 16 vCPUs (AMD EPYC).", "Together these used 13 vCPU-minutes."]}}